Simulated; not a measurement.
{"formula": "Ti3PN2", "space_group": "P6_3/mmc", "property": "plasma frequency and Fermi velocity", "method": {"name": "r²SCAN", "program": "The DFT code and BoltzTraP2 26.3.1", "known_error": "In our tests on 28 metals, its plasma frequencies missed the measured ones by 13% in the median and were mostly too high, most of all in the magnets Fe and FeSn, at 1.7 and 2.6 times the measured."}, "notes": ["BoltzTraP2 interpolated the bands from 845 irreducible k-points. The sums over the Fermi surface are at 300 K, without spin–orbit coupling. The plasma frequency is Drude's, unscreened. All electrons are taken to have one mean free path λ, which isn't calculated. Correlations that make electrons heavier are left out."], "structure": {"cell": {"a": 3.093, "c": 16.228}, "sites": [["Ti", "2a", 0, 0, 0], ["Ti", "4f", "1/3", "2/3", 0.1434], ["P", "2b", 0, 0, 0.25], ["N", "4f", "1/3", "2/3", 0.5743]], "relaxed_in": "r²SCAN", "starting_structure": "a calculated one from the Open Quantum Materials Database"}, "values": {"plasma_frequency_eV": 4.44, "rms_fermi_velocity_1e5_m_per_s": 3.46, "resistivity_times_mean_free_path_1e-16_ohm_m2": 9.53, "lowest_plasma_frequency_eV": 4.06, "highest_plasma_frequency_eV": 5.13, "resistivity_times_mean_free_path_along_best_axis_1e-16_ohm_m2": 7.77, "resistivity_times_mean_free_path_along_worst_axis_1e-16_ohm_m2": 10.7}, "ground_state": {"method": "r²SCAN", "program": "dft", "energy_above_hull_meV_per_atom": 88, "magnetic_order": "none"}, "notes_on_the_results": {"notes": ["The plasma frequency is 4.06 eV in the ab plane and 5.13 along c, with a root mean square of 4.44. On their own k-mesh, these sums have 0.71 states per eV and atom at the Fermi level.", "The resistivity times λ is 10.7 × 10⁻¹⁶ Ω m² in the ab plane and 7.77 along c, with a harmonic mean of 9.53."]}, "run_times": {"this_property": ["r²SCAN single point with band energies (12 atoms, 507 k-points, bands at 54 k-points): 21 s on 4 vCPUs (Intel Xeon).", "r²SCAN single point with band energies, 6 runs (12 atoms, 507 k-points): from 10 s (bands at 364 k-points) to 24 s (bands at 845 k-points) on 16 vCPUs (Intel Xeon), summing to 96 s.", "BoltzTraP2, band interpolation and Boltzmann transport, 4 runs (12 atoms): from 5 s (8 bands, 54 irreducible k-points) to 11 s (10 bands, 845 irreducible k-points) on 4 vCPUs (AMD EPYC), summing to 29 s.", "Together these used 29 vCPU-minutes."]}}